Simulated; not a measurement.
{"series": "Permittivity and gap: a (hkl) superlattice of rutile TiO₂ and GeO₂, with 3 and 1 planes of cations in turn, stress-free", "what_changes": "the layers' plane", "about": "These values are gathered from the members' own records, and the series may have further members that aren't given here. A pair of members is compared in the methods that have both. The methods disagree on it if two put it in opposite orders, each by more than any stated margin, and it's otherwise too close to tell if one is within that margin. Signs are counted likewise. A percentage is null where the mean size is within the margin. Agreement between methods doesn't show that they're right.", "quantities": [{"quantity": "1000 over the static permittivity normal to the layers", "methods_and_checks": ["DFT in VASP at 0 K, in small ordered cells, from structures that the learned potential PET-MAD proposed. Each functional has its own relaxations. A ferroelectric cell's permittivity is that of one frozen domain. So a dopant or strain that makes it more polar can lower it here, and yet raise it at room temperature, by bringing the Curie point nearer. No such permittivity has a check against measurements. Of the checks against measurements that bear on such cells, r²SCAN+rVV10 passed 1 and missed 2, as the members' records say. None was of a superlattice. Undoped rutile TiO₂ is much too soft here. Its permittivity in r²SCAN+rVV10 is about 270 along a and 440 along c, against a measured 90 and 167 at room temperature, and 115 and 251 at 4 K (Samara and Peercy). So it probably turns polar too readily with strain or dopants. In PBEsol even the stress-free crystal distorts, by its vibration at (½, ½, ¼), which the real one doesn't."], "members": [{"member": "(001)", "note": "By formal charges, its ions' shifts give a polarisation in µC/cm² of 13.4 in r²SCAN+rVV10, 16.9 in PBEsol and 14.2 in the LDA. Its own record lists a doubt.", "r²SCAN+rVV10": 9.3, "PBEsol": 7.4, "LDA": 9.6}, {"member": "(100)", "r²SCAN+rVV10": 20.2, "PBEsol": 17.7, "LDA": 21.3}, {"member": "(101)", "r²SCAN+rVV10": 19.0, "PBEsol": 16.3, "LDA": 19.5}, {"member": "(110)", "r²SCAN+rVV10": 20.4, "PBEsol": 17.7, "LDA": 21.2}], "agreement": {"margin": 0.4, "all methods": {"on_each_member's_sign": {"agree": 4, "disagree": 0}, "on_each_pair's_order": {"agree": 5, "disagree": 0, "too_close_to_tell": 1}}, "PBEsol against r²SCAN+rVV10": {"on_each_member's_sign": {"agree": 4, "disagree": 0}, "on_each_pair's_order": {"agree": 5, "disagree": 0, "too_close_to_tell": 1}, "mean_difference": -2.45, "mean_absolute_difference_as_percent_of_the_mean_size": 14.2, "mean_absolute_difference_in_changes_between_members_as_percent_of_their_mean_size": 7.5}, "LDA against r²SCAN+rVV10": {"on_each_member's_sign": {"agree": 4, "disagree": 0}, "on_each_pair's_order": {"agree": 5, "disagree": 0, "too_close_to_tell": 1}, "mean_difference": 0.675, "mean_absolute_difference_as_percent_of_the_mean_size": 3.9, "mean_absolute_difference_in_changes_between_members_as_percent_of_their_mean_size": 7.8}}}, {"quantity": "1000 over the mean static permittivity", "methods_and_checks": ["DFT in VASP at 0 K, in small ordered cells, from structures that the learned potential PET-MAD proposed. Each functional has its own relaxations. A ferroelectric cell's permittivity is that of one frozen domain. So a dopant or strain that makes it more polar can lower it here, and yet raise it at room temperature, by bringing the Curie point nearer. No such permittivity has a check against measurements. Of the checks against measurements that bear on such cells, r²SCAN+rVV10 passed 1 and missed 2, as the members' records say. None was of a superlattice. Undoped rutile TiO₂ is much too soft here. Its permittivity in r²SCAN+rVV10 is about 270 along a and 440 along c, against a measured 90 and 167 at room temperature, and 115 and 251 at 4 K (Samara and Peercy). So it probably turns polar too readily with strain or dopants. In PBEsol even the stress-free crystal distorts, by its vibration at (½, ½, ¼), which the real one doesn't."], "members": [{"member": "(001)", "note": "By formal charges, its ions' shifts give a polarisation in µC/cm² of 13.4 in r²SCAN+rVV10, 16.9 in PBEsol and 14.2 in the LDA. Its own record lists a doubt.", "r²SCAN+rVV10": 12.6, "PBEsol": 12.3, "LDA": 13.7}, {"member": "(100)", "r²SCAN+rVV10": 9.6, "PBEsol": 5.6, "LDA": 10.5}, {"member": "(101)", "r²SCAN+rVV10": 12.0, "PBEsol": 7.0, "LDA": 14.0}, {"member": "(110)", "r²SCAN+rVV10": 8.3, "LDA": 8.8}]}, {"quantity": "the permittivity between fields of ±1 MV/cm normal to the layers", "methods_and_checks": ["DFT in VASP at 0 K, in small ordered cells, from structures that the learned potential PET-MAD proposed. Each functional has its own relaxations. Of the checks against measurements that bear on such cells, r²SCAN+rVV10 passed none and missed 1, as the members' records say. None was of a superlattice."], "members": [{"member": "(001)", "note": "Its own record lists a doubt.", "r²SCAN+rVV10": 103.0, "PBEsol": 122.0, "LDA": 101.0}, {"member": "(100)", "r²SCAN+rVV10": 49.9, "PBEsol": 55.9, "LDA": 46.8}, {"member": "(101)", "r²SCAN+rVV10": 52.1, "PBEsol": 60.7, "LDA": 51.0}, {"member": "(110)", "r²SCAN+rVV10": 50.0, "PBEsol": 56.3, "LDA": 47.1}], "agreement": {"margin": 3.0, "all methods": {"on_each_member's_sign": {"agree": 4, "disagree": 0}, "on_each_pair's_order": {"agree": 3, "disagree": 0, "too_close_to_tell": 3}}, "PBEsol against r²SCAN+rVV10": {"on_each_member's_sign": {"agree": 4, "disagree": 0}, "on_each_pair's_order": {"agree": 3, "disagree": 0, "too_close_to_tell": 3}, "mean_difference": 9.97, "mean_absolute_difference_as_percent_of_the_mean_size": 15.6, "mean_absolute_difference_in_changes_between_members_as_percent_of_their_mean_size": 25.6}, "LDA against r²SCAN+rVV10": {"on_each_member's_sign": {"agree": 4, "disagree": 0}, "on_each_pair's_order": {"agree": 3, "disagree": 0, "too_close_to_tell": 3}, "mean_difference": -2.28, "mean_absolute_difference_as_percent_of_the_mean_size": 3.6, "mean_absolute_difference_in_changes_between_members_as_percent_of_their_mean_size": 4.3}}}, {"quantity": "the gap, in eV", "methods_and_checks": ["DFT in VASP at 0 K, in small ordered cells, from structures that the learned potential PET-MAD proposed. Each functional has its own relaxations, but for the hybrids and any G₀W₀, which are on the r²SCAN+rVV10 structures. Of the checks against measurements that bear on such cells, HSE06 passed 1 and missed none, as the members' records say. None was of a superlattice."], "members": [{"member": "(001)", "note": "Its own record lists a doubt.", "r²SCAN+rVV10": 2.02, "PBEsol": 1.62, "LDA": 1.57, "HSE06": 3.24, "dielectric-dependent hybrid": 3.0}, {"member": "(100)", "r²SCAN+rVV10": 2.01, "PBEsol": 1.6, "LDA": 1.59, "HSE06": 3.22, "dielectric-dependent hybrid": 2.97}, {"member": "(101)", "r²SCAN+rVV10": 2.32, "PBEsol": 1.94, "LDA": 1.91, "HSE06": 3.55, "dielectric-dependent hybrid": 3.3}, {"member": "(110)", "r²SCAN+rVV10": 2.04, "PBEsol": 1.62, "LDA": 1.62, "HSE06": 3.27, "dielectric-dependent hybrid": 2.99}], "agreement": {"margin": 0.02, "all methods": {"on_each_member's_sign": {"agree": 4, "disagree": 0}, "on_each_pair's_order": {"agree": 3, "disagree": 0, "too_close_to_tell": 3}}, "PBEsol against r²SCAN+rVV10": {"on_each_member's_sign": {"agree": 4, "disagree": 0}, "on_each_pair's_order": {"agree": 3, "disagree": 0, "too_close_to_tell": 3}, "mean_difference": -0.402, "mean_absolute_difference_as_percent_of_the_mean_size": 19.2, "mean_absolute_difference_in_changes_between_members_as_percent_of_their_mean_size": 13.7}, "LDA against r²SCAN+rVV10": {"on_each_member's_sign": {"agree": 4, "disagree": 0}, "on_each_pair's_order": {"agree": 4, "disagree": 0, "too_close_to_tell": 2}, "mean_difference": -0.425, "mean_absolute_difference_as_percent_of_the_mean_size": 20.3, "mean_absolute_difference_in_changes_between_members_as_percent_of_their_mean_size": 12.6}, "HSE06 against r²SCAN+rVV10": {"on_each_member's_sign": {"agree": 4, "disagree": 0}, "on_each_pair's_order": {"agree": 4, "disagree": 0, "too_close_to_tell": 2}, "mean_difference": 1.22, "mean_absolute_difference_as_percent_of_the_mean_size": 58.3, "mean_absolute_difference_in_changes_between_members_as_percent_of_their_mean_size": 7.4}, "dielectric-dependent hybrid against r²SCAN+rVV10": {"on_each_member's_sign": {"agree": 4, "disagree": 0}, "on_each_pair's_order": {"agree": 3, "disagree": 0, "too_close_to_tell": 3}, "mean_difference": 0.968, "mean_absolute_difference_as_percent_of_the_mean_size": 46.1, "mean_absolute_difference_in_changes_between_members_as_percent_of_their_mean_size": 11.6}}}]}